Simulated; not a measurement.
{"formula": "Ba2AlSbTe5", "space_group": "Cmc2_1", "property": "refractive index and optical absorption", "method": {"name": "r²SCAN+rVV10 by independent particles, moved to HSE06's gap, without excitons, local fields, phonons or spin–orbit coupling", "program": "dft", "known_error": "In our tests on 54 crystals with direct gaps over 1.2 eV, it missed the refractive index measured below the gap by 3% on average, while Abbe numbers were about a quarter too high, and absorption near the edge was often only half the measured."}, "notes": ["If p, d or f levels of Sb and Te form a band edge, spin–orbit coupling mixes them, which can shrink the spread between polarisations.", "The onsets share the error of HSE06's gap. In our tests on 150 semiconductors to which it gave 1 to 4 eV, HSE06 missed the measured gap by 0.3 eV on average, and was up to about 1 eV too narrow in ionic ones.", "The remaining notes are on the crystal's structure and ground state.", "The gap in r²SCAN+rVV10 is typically 20 to 30% too narrow, by our tests."], "caution": "Some of these results are doubtful; see the notes after them.", "values": {"refractive_index_at_long_wavelengths": 3.07, "electronic_permittivity": 9.45, "refractive_index_at_589_nm": 4.02, "refractive_index_at_589_nm_by_polarisation": {"along a": 4.4, "along b": 3.7, "along c": 3.93}, "birefringence_at_long_wavelengths": 0.223, "birefringence_at_589_nm": 0.699, "abbe_number": null, "onset_of_direct_absorption_at_1_per_μm_eV": 1.97, "onset_above_band_gap_eV": 0.51, "onset_of_direct_absorption_at_10_per_μm_eV": 2.3, "direct_absorption_at_589_nm_per_μm": 4.7, "efficiency_of_an_ideal_solar_cell_0.5_μm_thick_by_direct_absorption_percent": 16.3}, "structure": {"cell": {"a": 4.49, "b": 20.324, "c": 13.985}, "sites": [["Ba", "4a", 0, 0.1127, 0], ["Ba", "4a", 0, 0.1277, 0.3718], ["Al", "4a", 0, 0.4361, 0.2507], ["Sb", "4a", 0, 0.2118, 0.6608], ["Te", "4a", 0, 0.0452, 0.645], ["Te", "4a", 0, 0.2836, 0.0169], ["Te", "4a", 0, 0.3132, 0.3168], ["Te", "4a", 0, 0.3523, 0.684], ["Te", "4a", 0, 0.5022, 0.4087]], "relaxed_in": "r²SCAN+rVV10", "starting_structure": "a calculated one from the Alexandria database"}, "ground_state": {"method": "r²SCAN+rVV10", "program": "dft", "energy_above_hull_meV_per_atom": 20, "magnetic_order": "none"}, "notes_on_the_results": {"notes": ["Every transition is moved up by 0.29 eV, which makes the least direct gap 1.91 eV, as in HSE06. The band gap in HSE06 is 1.46 eV, and without phonons nothing is absorbed between the two.", "The transition across r²SCAN+rVV10's least direct gap, at Γ, is allowed: its Kane energy 2|p|²/m is 1.71 eV, as a mean over polarisations (0.00 along a, 2.1 along b and 3.0 along c). That is summed over the 2 transitions within about 0.03 eV of the lowest.", "Some polarisation reaches 1 per μm at 1.95 eV, and at 2.06 eV all of them do, a spread of 0.11 eV. By axis, it is first reached at 2.06 eV along a, 1.95 eV along b and 1.95 eV along c.", "Up to 9 eV, the mean ε₂, smoothed by 0.1 eV, has a peak of 13 at 3.3 eV.", "Light of 589 nm lies above the direct gap, so the index there is the real part of a complex one, which we haven't tested and which can change fast with the wavelength. The mean index rises by 0.4083 from 656 to 486 nm, for an Abbe number of 7.4, which doesn't count, since the crystal absorbs at or near those wavelengths.", "Sunlight (AM1.5G) offers 30.5 mA/cm² above the band gap of 1.46 eV, of which a film 500 nm thick on a mirror, with no reflection at its front, absorbs 15.5 by direct transitions. With only the radiative loss of a perfect absorber with that gap, a film's efficiency would be 16.3%. With so indirect a gap a real film also absorbs with a phonon's help, as silicon does, and could be far more efficient.", "Spin–orbit coupling, which is left out, narrows the least direct gap by 0.24 eV, and may move the onsets by as much. The absorption at 589 nm could then be much stronger.", "The remaining notes are on the crystal's structure and ground state.", "The crystal lies 20 meV per atom above another structure of this formula, one built by analogy with a form of Ba₂GaSbTe₅, in space group Pnma."]}, "run_times": {"this_property": ["HSE06 single point with band energies (18 atoms, 24 k-points, bands at 5 k-points): 35 s on 32 vCPUs (AMD EPYC).", "r²SCAN+rVV10 single point with independent-particle optics (18 atoms, 40 k-points, 20-point k-mesh for the optics, 247 bands, k·p interpolation between the k-points): 3.5 min on 4 vCPUs (AMD EPYC).", "r²SCAN+rVV10 single point with independent-particle optics (18 atoms, 40 k-points, 1 k-point for the optics, 57 empty bands): 2.0 min on 4 vCPUs (AMD EPYC).", "Together these used 41 vCPU-minutes."]}}